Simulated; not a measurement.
{"formula": "NbVS4", "space_group": "Pm", "property": "magnetic ground state among collinear orders", "method": {"name": "r²SCAN+rVV10", "program": "dft", "known_error": "On insulators without a U in our tests, it told rightly whether a magnet has a net moment or is an antiferromagnet in 124 of 135, missed measured ordered moments by 0.4 μB on average, and gave an order to 9 of 22 that really have none. Its competing phases and elements may have used any of our builds. Put on one zero, their energies agreed within 0.13 meV per atom in nine of ten, but about one magnetic run in fifty ended in another state."}, "notes": ["The moments are spins alone, and a site's is that within a sphere whose radius is about 0.4 of its atom's shortest bond.", "A label such as S2 counts that element's sites, in the structure's order.", "Without a U, the gap in r²SCAN+rVV10 of a compound with moments on an open d shell can be several times too narrow."], "caution": "Some of these results are doubtful; see the notes after them.", "structure": {"cell": {"a": 5.652, "b": 3.274, "c": 6.374, "beta": 107.37}, "sites": [["Nb", "1a", 0, 0, 0], ["V", "1b", 0.4978, 0.5, 0.0003], ["S", "1a", 0.2561, 0, 0.753], ["S", "1a", 0.4228, 0, 0.2478], ["S", "1b", 0.7371, 0.5, 0.748], ["S", "1b", 0.9079, 0.5, 0.2538]], "relaxed_in": "r²SCAN+rVV10", "starting_structure": "a calculated one from the Open Quantum Materials Database"}, "values": {"magnetic_order": "antiferromagnetic", "kind_of_order_is_decided_in_this_method": true, "net_moment_μB_per_formula_unit": 0.0, "site_moments_μB": {"Nb": [0.12, -0.12], "V": [1.13, -1.13], "S2": [0.06, -0.06], "S1": [0.05, -0.05]}, "list_of_orders_from_another_structure_or_filling": [{"order": "the ground state's order (spins opposed in none of the V–V pairs at 3.28 Å, all at 5.64 Å and half at 6.79 Å)", "energy_meV_per_magnetic_atom": -8.8}, {"order": "spins opposed in none of the V–V pairs at 3.28 Å, half at 5.64 Å and 1/4 at 6.79 Å", "energy_meV_per_magnetic_atom": -5.6}, {"order": "spins opposed in none of the V–V pairs at 3.28 Å, half at 5.64 Å and 3/4 at 6.79 Å", "energy_meV_per_magnetic_atom": -5.4}, {"order": "parallel spins", "energy_meV_per_magnetic_atom": 0}, {"order": "spins opposed in all of the V–V pairs at 3.28 Å, all at 5.64 Å and half at 6.79 Å (0.8 μB on V)", "energy_meV_per_magnetic_atom": 169}]}, "ground_state": {"method": "r²SCAN+rVV10", "program": "dft", "energy_above_hull_meV_per_atom": 39}, "notes_on_the_results": {"notes": ["By their coarse meshes of k-points, the list's energies can be several meV off.", "The runs in the list of orders had another structure, spin state or filling of the orbitals than the ground state, so their energies don't measure the coupling of its spins.", "The crystal's relaxation began in space group Amm2 with 6 atoms in the primitive cell, and didn't keep that symmetry.", "Spins are parallel out to 3.27 Å, and opposed in all of the V–V pairs at 5.65 Å and in none at 6.37 Å. The spins form alternating (100) layers, 5.4 Å apart.", "This is the lowest state found from 12 collinear starts. The list's distances and energies, per V, are from rougher runs with fewer k-points, on the structure to which parallel spins first relaxed. With the two compared states relaxed and with the full k-points, this state lies 11.7 meV per V below parallel spins. The list leaves out further states, from +0.7 up. In the list, the states at 0 and +169 are metals.", "Parallel spins gain 25 meV per V by a distortion that changes the crystal's symmetry, to which an opposed order led, and the comparison allows for that."]}}